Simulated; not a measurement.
{"formula": "C20H16Cl2N4O8Pt", "space_group": "P-1", "property": "orbital make-up of the electronic states", "method": {"name": "r²SCAN+rVV10, with Löwdin's projections of the states", "program": "our DFT code", "known_error": "In our tests on 61 crystals, our DFT code and VASP agreed within 0.05 eV on a centre and 1 point on a share nine times in ten, but another choice of orbitals often changes a share by 10 to 60% of itself, and typically moves a centre by 0.1 eV, or by 0.3 for an early metal's d and 0.7 for a metal's p."}, "notes": ["Our DFT code projects the states on free atoms' orbitals, made orthogonal by Löwdin's method, and our own script averages over energy, so counts and shares are approximate.", "A shell's centre is the mean energy of the middle 80% of its filled states, over all its element's atoms, and its marks are the means around their 10% and 90% points. Its count includes its share of the bonds, so a formally empty shell has one too.", "Energies are from the valence-band top, and states are counted down to −12 eV. A shell may have gaps between its marks, so its centre is a mean and needn't be a level. Weight in a distant band can pull a mark far out, and the centre too.", "The shares of the highest filled and the lowest empty state are means over any states that are degenerate with them. Those within 0.3 eV can differ, since a flatter band nearby can outweigh that state.", "The rest of the states lies in shells that aren't named, such as most elements' outer s, or in no orbital, as between the atoms. Most metals' empty p shells aren't projected on, so their neighbours' counts and shares take in part of that weight.", "These states are calculated without spin–orbit coupling, which would split Pt 5d.", "The remaining notes are on the crystal's structure and ground state.", "In a crystal of molecules, the gap in r²SCAN+rVV10 was typically 35 to 45% narrower than by G₀W₀ in our tests.", "With spin–orbit coupling a gap in r²SCAN+rVV10 is usually too narrow, so it needn't be nearer the real one than the gap without."], "caution": "Some of these results are doubtful; see the notes after them.", "values": {"filled_shells": {"N 2p": {"electrons_per_atom": 3.5, "centre_eV": -5.43, "lower_mark_eV": -10.2, "upper_mark_eV": -1.9}, "H 1s": {"electrons_per_atom": 0.7, "centre_eV": -5.83, "lower_mark_eV": -10.3, "upper_mark_eV": -3.0}, "Pt 5d": {"electrons_per_atom": 8.4, "centre_eV": -1.54, "lower_mark_eV": -5.9, "upper_mark_eV": -0.3}, "C 2p": {"electrons_per_atom": 2.8, "centre_eV": -4.92, "lower_mark_eV": -10.0, "upper_mark_eV": -1.2}, "O 2p": {"electrons_per_atom": 4.7, "centre_eV": -2.85, "lower_mark_eV": -7.5, "upper_mark_eV": -0.5}, "Cl 3p": {"electrons_per_atom": 1.4, "centre_eV": -7.41, "lower_mark_eV": -7.7, "upper_mark_eV": -5.6}}, "shares_within_0.3_eV_of_the_valence_band_top_percent": {"C 2p": 55, "Pt 5d": 24, "O 2p": 12, "N 2p": 8, "the rest": 2}, "shares_within_0.3_eV_of_the_conduction_band_bottom_percent": {"C 2p": 70, "N 2p": 24, "the rest": 5}, "shares_of_the_highest_filled_state_percent": {"C 2p": 59, "Pt 5d": 28, "N 2p": 12, "the rest": 1}, "shares_of_the_lowest_empty_state_percent": {"C 2p": 68, "N 2p": 25, "the rest": 6}}, "structure": {"cell": {"a": 7.684, "b": 8.562, "c": 9.003, "alpha": 73.1, "beta": 86.58, "gamma": 64.17}, "sites": [["N", "2i", 0.1041, 0.8888, 0.8245], ["N", "2i", 0.1983, 0.0952, 0.925], ["H", "2i", 0.0325, 0.6729, 0.8895], ["H", "2i", 0.1133, 0.5963, 0.6424], ["H", "2i", 0.2481, 0.772, 0.4395], ["H", "2i", 0.247, 0.1549, 0.121], ["H", "2i", 0.307, 0.0147, 0.498], ["H", "2i", 0.3766, 0.188, 0.5769], ["H", "2i", 0.4429, 0.3131, 0.9925], ["H", "2i", 0.4989, 0.3419, 0.7124], ["Pt", "1a", 0, 0, 0], ["C", "2i", 0.0857, 0.7504, 0.7979], ["C", "2i", 0.1358, 0.7059, 0.6602], ["C", "2i", 0.1912, 0.9769, 0.7202], ["C", "2i", 0.2119, 0.8036, 0.5485], ["C", "2i", 0.2435, 0.9384, 0.5804], ["C", "2i", 0.2437, 0.0943, 0.777], ["C", "2i", 0.2748, 0.1674, 0.0002], ["C", "2i", 0.3503, 0.1834, 0.6971], ["C", "2i", 0.3861, 0.2543, 0.928], ["C", "2i", 0.4191, 0.2676, 0.7726], ["O", "2i", 0.092, 0.5275, 0.1622], ["O", "2i", 0.2521, 0.5154, 0.3855], ["O", "2i", 0.3311, 0.247, 0.3153], ["O", "2i", 0.4223, 0.4717, 0.1617], ["Cl", "2i", 0.2744, 0.4417, 0.2558]], "relaxed_in": "r²SCAN+rVV10", "starting_structure": "a measured one from the Crystallography Open Database"}, "ground_state": {"method": "r²SCAN+rVV10", "program": "our DFT code", "energy_above_hull_meV_per_atom": 545, "magnetic_order": "none"}, "notes_on_the_results": {"notes": ["What a shell has below the lowest energy that is counted, as in the 2s bands of N, O and F, is left out, so its count can be short. That limit may run through a band here, so the marks and centres of N 2p and H 1s may depend on it."]}, "run_times": {"this_property": ["Our DFT code, r²SCAN+rVV10 single point with density of states (51 atoms, 48 k-points, 448-point k-mesh for the density of states): 1.7 min on 16 vCPUs (AMD EPYC)."]}}